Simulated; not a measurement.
{"formula": "K2Ce2NpS6", "space_group": "C2/m", "property": "effective masses", "method": {"name": "r²SCAN+rVV10 without spin–orbit coupling or phonons, as the bare bands' conductivity masses, averaged over each edge's carriers at 300 K", "program": "The DFT code and BoltzTraP2 26.3.1"}, "notes": ["A carrier's mass is the harmonic mean over directions.", "The distance to the next band is the least at one k-point, among the states within 0.1 eV of the edge.", "A density-of-states mass is that of one band with both spins which would hold as many carriers.", "The moments are held in their order, which a real crystal may have lost at 300 K. Another order, even of nearly the same energy, can halve or double a heavy mass.", "Values are capped at 50 mₑ. A heavier mass is only rough, and the interpolation's noise can make it far too light.", "In reality an actinide's 5f bands are much changed by spin–orbit coupling and by correlation, which are left out, so the figures for any edge that is made of them are only a rough guide.", "Coordinates of k are in the reciprocal axes of the conventional cell.", "The remaining notes are on the crystal's structure and ground state.", "r²SCAN leaves the 4f electron of trivalent Ce at the Fermi level, which can make an insulator a metal. A partly filled 4f shell has several states in r²SCAN, and a calculation can end in one that is up to 0.1 eV per atom above the lowest.", "A partly filled 5f shell has several states in r²SCAN, and a calculation can end in one that is up to 0.1 eV per atom above the lowest, with another gap and another ranking of the magnetic orders.", "The ground state's moments on neptunium are the spins alone, without the orbital moments that spin–orbit coupling brings. The real moments on neptunium, and their order, may be quite different, or they may vanish.", "r²SCAN puts the filled 5f levels of neptunium too high and the empty ones too low, so the real gap may be much wider than r²SCAN's.", "r²SCAN+rVV10 can choose the wrong magnetic order, or give one to a crystal that really has none."], "caution": "Some of these results are doubtful; see the notes after them.", "values": {"electron_mass_mₑ": 22, "electron_masses_by_direction_mₑ": {"along b": 10, "at 3° from a": 30, "at 3° from the normal to the ab plane": "over 50"}, "electron_density_of_states_mass_mₑ": 16, "effective_density_of_conduction_states_at_300_K_per_cm3": 1.5e+21, "conduction_bottom_at": "zone-boundary point k = (0.5, 0.5, −0.5)", "distance_to_the_next_conduction_band_of_its_spin_eV": 0.0, "distance_to_the_conduction_bottom_of_the_other_spin_eV": 0.7, "hole_mass_mₑ": 27, "hole_masses_by_direction_mₑ": {"along b": 18, "along a": 18, "normal to the ab plane": "over 50"}, "hole_density_of_states_mass_mₑ": 10, "effective_density_of_valence_states_at_300_K_per_cm3": 8.4e+20, "valence_top_at": "Γ", "distance_to_the_next_valence_band_of_its_spin_eV": 0.0, "distance_to_the_valence_top_of_the_other_spin_eV": 1.96}, "structure": {"cell": {"a": 7.205, "b": 12.372, "c": 7.703, "beta": 108.28}, "sites": [["K", "4g", 0, 0.17, 0], ["Ce", "4h", 0, 0.3346, 0.5], ["Np", "2c", 0, 0, 0.5], ["S", "4i", 0.2477, 0, 0.2986], ["S", "8j", 0.2264, 0.1618, 0.7007]], "relaxed_in": "r²SCAN+rVV10", "starting_structure": "a calculated one from the Alexandria database"}, "ground_state": {"method": "r²SCAN+rVV10", "program": "dft", "energy_above_hull_meV_per_atom": 43, "magnetic_order": "ferromagnetic", "kind_of_order_is_decided_in_this_method": false}, "notes_on_the_results": {"notes": ["Electrons, whose edge lies at the zone-boundary point k = (0.5, 0.5, −0.5): 10.0 mₑ along b, 30.0 at 3° from a and 190 at 3° from the normal to the ab plane, with a harmonic mean of 21.7. Their density-of-states mass, that of one band with both spins which would hold as many carriers as all their valleys do, is 15.6 mₑ. At the edge's own wavevector, the next band of its spin lies 0.10 eV higher. Among the states within 0.1 eV of the edge, that vertical distance falls to zero. The other spin's edge lies about 0.70 eV higher.", "Holes, whose edge lies at Γ: 17.6 mₑ along b, 18.2 along a and 930 normal to the ab plane, with a harmonic mean of 26.5. Their density-of-states mass, that of one band with both spins which would hold as many carriers as all their valleys do, is 10.4 mₑ. At the edge's own wavevector, the next band of its spin lies 0.11 eV lower. Among the states within 0.1 eV of the edge, that vertical distance falls to zero. The other spin's edge lies about 1.96 eV lower.", "The gap of these bands, 0.14 eV, is well under HSE06's, 2.33, so their edges may be other states than the real ones, or have other shapes.", "The conduction band may be cerium's 4f, which r²SCAN misplaces.", "The remaining notes are on the crystal's structure and ground state.", "The magnetic order is undecided, since the states that were compared may fill their orbitals differently."], "on_the_method": {"known_error": "We have no test on magnets or on bands as narrow as its electrons' and holes', whose masses depend strongly on the functional, and whose real carriers often hop as small polarons."}}, "run_times": {"this_property": ["r²SCAN+rVV10 single point with band energies, 4 runs (11 atoms, 135 k-points, spin-polarised): from 6.5 min (bands at 55 k-points) to 10 min (bands at 286 k-points) on 16 vCPUs (Intel Xeon), summing to 33 min.", "BoltzTraP2, band interpolation and Boltzmann transport (11 atoms, 6 bands, 301 irreducible k-points): 4 s on 4 vCPUs (AMD EPYC).", "Together these used 8.8 vCPU-hours."]}}